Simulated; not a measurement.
{"formula": "MgNi3C", "space_group": "Pm-3m", "property": "sound speeds, the Debye temperature, and rough estimates of the thermal conductivity", "method": {"name": "Christoffel's equation for sound, starting from the crystal as relaxed in vdW-DF2", "program": "VASP 6.6.1", "run_in": "vdW-DF2", "by_quantity": ["Debye temperature, longitudinal speed of sound, transverse speed of sound: vdW-DF2, from the elastic constants"], "in_general": "The elastic constants, from strained cells in the ground state's own method, give the speeds and the Debye temperature. Cahill's model gives the conductivity of a glass, and Slack's formula a rough one for the crystal, with no scattering calculated and the anharmonicity guessed from Poisson's ratio. In our test on 51 measured crystals, with r²SCAN's elastic constants, Slack's was typically off by a factor of 2.6, either way. The ground state's own program gives the stresses. Our own scripts fit the elastic constants to them, and apply the published formulas."}, "values": {"longitudinal_sound_speed_of_a_polycrystal_in_km/s": 5.7, "shear_sound_speed_of_a_polycrystal_in_km/s": 2.47, "Debye_mean_of_the_sound_speeds_in_km/s": 2.69, "highest_sound_speed_in_any_direction_in_km/s": 6.44, "lowest_sound_speed_in_any_direction_in_km/s": 1.88, "acoustic_impedance_of_a_polycrystal_in_MRayl": 33.8, "Debye_temperature_from_the_elastic_constants_in_K": 351, "least_lattice_thermal_conductivity_at_300_K_by_Cahill's_model_in_W/(m_K)": 0.98, "lattice_thermal_conductivity_at_300_K_by_Slack's_formula_in_W/(m_K)": null}, "structure": {"cell": {"a": 3.902}, "sites": [["Mg", "1a", 0, 0, 0], ["Ni", "3c", 0, 0.5, 0.5], ["C", "1b", 0.5, 0.5, 0.5]], "relaxed_in": "vdW-DF2", "starting_structure": "a calculated one from the Materials Project"}, "notes_on_the_results": {"notes": ["Sound, from the elastic constants by VASP's vdW-DF2: in a polycrystal 5.70 km/s lengthwise and 2.47 in shear, from a bulk modulus of 144 GPa, a shear modulus of 36.3 GPa and a density of 5.94 g/cm³. Its acoustic impedance is 33.8 MRayl.", "The three waves' speeds in km/s are 6.44, 1.88 and 1.88 along a. Over all directions they range from 1.88 to 6.44.", "Debye temperature: 351 K, from a mean speed of 2.69 km/s, which is over the single crystal's directions and weights the slowest waves most.", "Cahill's model gives 0.98 W/(m K) at 300 K for the conductivity that its lattice would have as a glass, which is roughly the least that it could have.", "In vdW-DF2 it is a metal, whose electrons carry and scatter heat, so Slack's estimate is left out."]}, "run_times": {"this_calculation": ["The learned potential PET-OMat, finite-difference Hessian to precondition DFT's relaxation, 2 runs (5 atoms): 1 s each on 4 vCPUs (AMD EPYC).", "VASP, vdW-DF2 relaxation in a fixed cell for the elastic constants, 2 runs (5 atoms, 17×17×17 k-mesh, 1 step): 4.8 to 6.0 min each on 16 vCPUs.", "Together these used 2.9 vCPU-hours."]}}